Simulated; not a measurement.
{"material": "amorphous SiO₂/largely crystalline HfO₂ with an oxide layer of 50% Be and 50% Ho, at 10.9×10¹⁴ cations/cm²", "family": "thinner and thicker dipole layers between amorphous silica and largely crystalline hafnia", "design": {"dopant": "Ho", "codopant": "Be", "share": 50, "cations": 12}, "added_cations_1e14_per_cm2": {"Be": 5.44, "Ho": 5.44}, "method": "Learned potentials made this structure. NEP89 quenched the two films, and PET-MAD relaxed them, and then, with every mass set to 25 u, melted the middle of the stack at 5000 K, held it at 3200 K for 4.5 ps, cooled it to 1400 K in 9 ps and then to 100 K, and relaxed it. r²SCAN in our DFT code at 500 eV (PAW, Γ point, dipole correction) then relaxed it for up to 12 steps, towards 0.12 eV/Å. Atoms tagged 0 stayed where the potentials put them, and those tagged 2 moved as one body. The undoped stacks' and crystalline oxides' values were calculated beforehand in our DFT code, with the same PAW files. A threshold shift is the vacuum step of a blank, which is the same stack with a layer of HfO₂, less this stack's. The learned potential is poor for open 4f shells, so it melted Y in place of Ho, and only the DFT relaxation tells the two apart. There Ho is trivalent, with its 4f electrons held in the core, so their levels are left out of the gap. The blank's layer has as many cations as this one. What HSE06 adds to the blank is taken from a blank with eight. No cell was tested for whether bonds still join the silica to the hafnia.", "check_against_measurements": "At this dose the method failed its check. With La, Al and Y, mean shifts from the blank were 0.37 V off, where predicting no shift gives 0.29, though the three came out in the measured order. From the stack with no layer, which wasn't the check's zero, they were 0.20 V off. The measured values were interpolated or scaled from other doses, and the other elements and quantities are unchecked at this one. No measured shift was compared for Be. No measured shift was compared for Ho.", "limits": "There is no silicon channel, gate metal or fixed charge, and the layer was put at the interface by hand. The potentials have no explicit long-range electrostatics. PET-MAD's energies favour large dipoles more than r²SCAN's do, so it probably exaggerates differences between layers. The slab's free faces can set its gap. The melt's height is fixed by an assumed volume for each oxide, which the added thickness mostly repeats.", "note": "This is one small glass. Its step scatters from glass to glass by 0.6 to 1.2 V, depending on the layer, so only the mean of many is a prediction. A state's shares are as our DFT code divides it among the atoms, and another division would give other shares.", "caution": "Some of these results are doubtful; see the notes after them.", "zero_of_the_shifts": "The blank only adds HfO₂ to HfO₂, which should shift nothing, yet its vacuum step lies 0.41 ± 0.05 V from that of the stack with no layer, for an unknown cause. So the zero of these shifts is unsure by about that much, and those from the blank were mostly more negative than the measured ones. This layer's mean shift is negative from the blank and positive from the stack with no layer, so the calculation doesn't show which way it moves a threshold.", "threshold_shift_of_all_cells_V": {"mean": -0.375, "standard_error": 0.075, "cells": 128, "mean_from_the_stack_with_no_layer": 0.035}, "r2SCAN": {"vacuum_step_hafnia_less_silica_eV": -1.115, "slab_gap_eV": 4.437, "highest_filled_state_shares": {"Si": 0.0, "O": 0.95, "Hf": 0.04, "Ho": 0.0, "Be": 0.01}, "lowest_empty_state_shares": {"Si": 0.0, "O": 0.47, "Hf": 0.51, "Ho": 0.01, "Be": 0.01}, "threshold_shift_V": -0.469, "largest_force_left_eV_per_angstrom": 0.099, "dopants": {"Be": {"effective_coordination_number": 3.24, "oxygen_bond_angstrom": 1.577, "share_of_its_oxygens_on_Si": 0.42, "share_of_its_oxygens_on_Hf": 0.68}, "Ho": {"effective_coordination_number": 5.42, "oxygen_bond_angstrom": 2.251, "share_of_its_oxygens_on_Si": 0.43, "share_of_its_oxygens_on_Hf": 0.7}}, "Si_O_Si_bridges": 39, "oxygens_on_one_Si": 18, "O_O_bonds": 0}, "structure_from_the_learned_potentials": {"cell_angstrom": [10.5, 10.5, 29.0], "elements": "Si Si O O O O O Si O O Si O O O Si O O O Si O O Si Si O O O O Si O O O O Si O Si O Si O Si O O O O O Si O Si Si Si O O Si Si O O O O O O Si O O O O O Si O Si Si O Si O O O O Hf O Hf Hf Hf O O O O O O Hf Hf Hf O O O Hf Hf Hf O O O O O Hf O O O O Hf Hf O O Hf O Hf O O O Hf Hf O O O Hf Hf O O Hf O Hf Hf O Hf O Hf O O O O O O O O O O O O Ho O Be O Ho O Ho O O O O O Ho O O O Ho Be Ho Be Be O O Be Be O O", "tags": "000111010100000011001001000110110001111011011111100000000101101100010110222122122112112112122112112122221111222212121212121111222122111111112222111111111111111111111111111", "positions_angstrom": [[7.484, 8.54, 6.095], [7.099, 0.85, 6.084], [1.597, 6.34, 5.753], [5.379, 7.836, 12.548], [4.948, 5.18, 11.777], [8.302, 9.61, 11.304], [4.735, 9.194, 8.762], [1.428, 7.933, 11.012], [6.748, 2.186, 5.217], [0.323, 9.079, 10.884], [2.865, 2.581, 6.22], [6.34, 3.605, 7.328], [8.898, 7.745, 6.142], [1.711, 3.65, 5.783], [1.023, 4.974, 6.394], [5.766, 0.5, 6.983], [8.873, 0.897, 13.27], [8.493, 3.395, 13.817], [5.43, 6.338, 5.859], [4.28, 2.982, 5.58], [5.544, 2.7, 10.783], [6.027, 9.98, 8.234], [9.657, 0.68, 7.914], [9.653, 2.688, 11.368], [5.428, 6.012, 7.474], [2.886, 7.628, 7.71], [1.308, 4.886, 7.996], [0.636, 4.36, 16.402], [0.946, 6.49, 10.517], [9.919, 5.189, 6.203], [6.436, 0.417, 9.521], [7.201, 4.66, 15.596], [6.574, 5.019, 8.111], [10.076, 2.051, 8.708], [5.82, 3.424, 5.787], [1.414, 3.239, 9.972], [7.843, 10.329, 12.672], [0.566, 3.101, 15.437], [2.811, 9.469, 15.282], [6.456, 7.503, 5.429], [4.169, 0.491, 10.943], [9.697, 4.686, 9.69], [7.07, 8.876, 7.643], [2.045, 7.951, 12.506], [5.079, 4.241, 10.496], [6.364, 4.857, 9.673], [7.605, 3.053, 15.185], [5.648, 1.08, 10.818], [9.32, 9.0, 10.259], [3.097, 2.569, 7.82], [2.08, 8.963, 5.624], [1.762, 10.338, 6.454], [2.645, 7.499, 6.105], [8.332, 1.097, 7.104], [2.472, 10.2, 7.898], [7.482, 9.965, 5.283], [10.321, 6.966, 8.153], [2.716, 8.52, 10.158], [4.007, 6.961, 5.416], [10.088, 6.258, 9.626], [6.423, 0.538, 12.195], [2.395, 1.121, 5.699], [9.376, 9.917, 8.921], [3.724, 4.363, 9.564], [0.201, 0.15, 6.783], [9.241, 6.435, 7.032], [7.943, 5.784, 7.723], [10.275, 3.126, 9.973], [3.154, 8.936, 8.632], [9.003, 7.37, 10.213], [2.406, 3.775, 8.811], [5.884, 4.93, 5.131], [5.651, 4.2, 21.852], [5.654, 7.701, 21.846], [8.179, 0.707, 22.047], [0.254, 7.847, 19.633], [8.176, 7.705, 22.044], [4.395, 0.7, 23.43], [5.424, 0.696, 19.775], [9.645, 4.203, 23.442], [2.925, 7.697, 22.037], [9.791, 5.374, 16.303], [4.336, 9.374, 19.923], [0.404, 0.713, 21.848], [3.454, 4.561, 18.649], [8.95, 4.51, 18.75], [4.396, 4.198, 23.435], [8.038, 2.536, 18.522], [2.919, 9.313, 18.494], [5.685, 2.452, 23.81], [3.767, 2.819, 16.666], [0.4, 4.2, 21.859], [9.645, 7.704, 23.431], [7.815, 5.849, 17.6], [0.175, 4.071, 19.758], [3.245, 2.446, 23.864], [3.591, 7.325, 18.543], [8.117, 7.229, 15.684], [0.436, 9.455, 23.793], [0.959, 3.704, 17.907], [1.813, 9.451, 22.325], [0.403, 7.699, 21.848], [2.929, 0.703, 22.039], [3.246, 9.448, 23.851], [6.765, 5.914, 20.238], [0.114, 0.676, 19.67], [5.339, 4.304, 19.825], [3.958, 0.687, 18.299], [8.495, 5.958, 23.863], [9.648, 0.704, 23.433], [5.656, 0.71, 21.85], [1.809, 2.45, 22.338], [1.772, 5.507, 16.17], [5.684, 9.451, 23.797], [4.304, 2.492, 19.91], [7.061, 5.953, 22.335], [2.862, 2.442, 18.449], [8.176, 4.204, 22.056], [6.433, 4.287, 18.078], [3.246, 5.953, 23.861], [5.397, 7.55, 19.775], [7.064, 9.455, 22.334], [1.538, 2.501, 20.165], [9.365, 7.226, 18.185], [5.889, 8.132, 14.554], [6.812, 2.479, 20.185], [4.394, 7.698, 23.425], [1.808, 5.948, 22.338], [8.498, 9.454, 23.862], [10.491, 7.516, 16.274], [0.435, 5.955, 23.809], [7.061, 2.454, 22.34], [1.572, 9.441, 20.141], [9.549, 9.413, 19.788], [6.797, 9.489, 20.107], [1.884, 8.131, 15.162], [1.354, 5.951, 19.996], [1.414, 0.8, 18.071], [9.537, 9.329, 16.062], [9.248, 0.826, 18.107], [8.497, 2.453, 23.869], [5.684, 5.952, 23.802], [0.437, 2.45, 23.812], [2.925, 4.199, 22.053], [5.178, 0.877, 16.331], [5.131, 6.409, 15.389], [8.159, 8.928, 15.354], [1.889, 0.25, 15.125], [8.846, 5.646, 14.152], [6.29, 2.181, 15.027], [3.82, 5.02, 16.597], [6.799, 6.126, 13.504], [10.47, 7.027, 14.168], [7.639, 9.113, 13.776], [9.513, 2.401, 19.984], [6.615, 7.401, 18.112], [0.071, 1.064, 16.154], [1.162, 8.245, 17.841], [3.704, 9.421, 16.618], [6.649, 9.436, 15.998], [3.927, 9.261, 12.046], [6.229, 5.534, 14.792], [7.919, 9.388, 18.182], [1.31, 7.614, 13.832], [5.708, 6.323, 12.381], [6.584, 0.942, 18.078], [4.236, 5.958, 20.429], [9.062, 2.342, 12.736], [3.052, 5.994, 19.381], [8.51, 2.553, 16.432], [4.149, 9.407, 14.253]]}, "structure_after_r2SCAN": {"cell_angstrom": [10.5, 10.5, 29.0], "elements": "Si Si O O O O O Si O O Si O O O Si O O O Si O O Si Si O O O O Si O O O O Si O Si O Si O Si O O O O O Si O Si Si Si O O Si Si O O O O O O Si O O O O O Si O Si Si O Si O O O O Hf O Hf Hf Hf O O O O O O Hf Hf Hf O O O Hf Hf Hf O O O O O Hf O O O O Hf Hf O O Hf O Hf O O O Hf Hf O O O Hf Hf O O Hf O Hf Hf O Hf O Hf O O O O O O O O O O O O Ho O Be O Ho O Ho O O O O O Ho O O O Ho Be Ho Be Be O O Be Be O O", "tags": "000111010100000011001001000110110001111011011111100000000101101100010110222122122112112112122112112122221111222212121212121111222122111111112222111111111111111111111111111", "positions_angstrom": [[7.484, 8.54, 6.095], [7.099, 0.85, 6.084], [1.597, 6.34, 5.753], [5.303, 7.828, 12.454], [5.01, 5.16, 11.805], [8.19, 9.59, 11.214], [4.735, 9.194, 8.762], [1.403, 7.976, 11.023], [6.748, 2.186, 5.217], [0.26, 9.086, 10.915], [2.865, 2.581, 6.22], [6.34, 3.605, 7.328], [8.898, 7.745, 6.142], [1.711, 3.65, 5.783], [1.023, 4.974, 6.394], [5.766, 0.5, 6.983], [8.6, 0.945, 13.116], [8.478, 3.445, 13.736], [5.43, 6.338, 5.859], [4.28, 2.982, 5.58], [5.566, 2.692, 10.811], [6.027, 9.98, 8.234], [9.657, 0.68, 7.914], [9.64, 2.687, 11.338], [5.428, 6.012, 7.474], [2.886, 7.628, 7.71], [1.308, 4.886, 7.996], [0.867, 4.334, 16.172], [0.924, 6.522, 10.537], [9.919, 5.189, 6.203], [6.419, 0.449, 9.49], [7.31, 4.76, 15.539], [6.574, 5.019, 8.111], [10.076, 2.051, 8.708], [5.82, 3.424, 5.787], [1.416, 3.237, 9.97], [7.67, 10.283, 12.573], [0.542, 3.047, 15.298], [2.734, 9.524, 15.162], [6.456, 7.503, 5.429], [4.028, 0.558, 10.731], [9.708, 4.696, 9.686], [7.07, 8.876, 7.643], [2.093, 8.02, 12.473], [5.1, 4.235, 10.518], [6.37, 4.847, 9.667], [7.595, 3.129, 15.102], [5.529, 1.079, 10.734], [9.279, 8.994, 10.24], [3.097, 2.569, 7.82], [2.08, 8.963, 5.624], [1.762, 10.338, 6.454], [2.645, 7.499, 6.105], [8.332, 1.097, 7.104], [2.472, 10.2, 7.898], [7.482, 9.965, 5.283], [10.321, 6.966, 8.153], [2.669, 8.555, 10.135], [4.007, 6.961, 5.416], [10.084, 6.266, 9.627], [6.152, 0.322, 12.113], [2.395, 1.121, 5.699], [9.378, 9.91, 8.904], [3.736, 4.345, 9.585], [0.201, 0.15, 6.783], [9.241, 6.435, 7.032], [7.943, 5.784, 7.723], [10.279, 3.129, 9.963], [3.154, 8.936, 8.632], [8.976, 7.367, 10.177], [2.415, 3.772, 8.821], [5.884, 4.93, 5.131], [5.711, 4.246, 21.703], [5.713, 7.746, 21.696], [8.238, 0.752, 21.897], [0.286, 7.898, 19.504], [8.235, 7.75, 21.894], [4.454, 0.746, 23.28], [5.468, 0.73, 19.648], [9.704, 4.248, 23.292], [2.984, 7.743, 21.887], [10.13, 5.469, 16.13], [4.372, 9.422, 19.83], [0.464, 0.759, 21.699], [3.565, 4.599, 18.41], [9.022, 4.551, 18.572], [4.456, 4.244, 23.286], [8.09, 2.597, 18.4], [2.946, 9.358, 18.378], [5.744, 2.498, 23.66], [3.833, 2.657, 16.536], [0.46, 4.246, 21.709], [9.704, 7.749, 23.281], [7.816, 5.952, 17.572], [0.256, 4.127, 19.575], [3.305, 2.492, 23.715], [3.61, 7.418, 18.437], [8.258, 7.223, 15.678], [0.496, 9.5, 23.643], [1.081, 3.737, 17.74], [1.872, 9.496, 22.176], [0.462, 7.745, 21.698], [2.988, 0.749, 21.89], [3.305, 9.494, 23.701], [6.845, 5.95, 20.041], [0.154, 0.729, 19.546], [5.375, 4.339, 19.677], [3.995, 0.694, 18.214], [8.554, 6.004, 23.714], [9.708, 0.75, 23.284], [5.715, 0.756, 21.701], [1.868, 2.496, 22.189], [2.188, 5.167, 15.786], [5.744, 9.497, 23.648], [4.347, 2.538, 19.777], [7.12, 5.998, 22.185], [2.906, 2.457, 18.32], [8.236, 4.249, 21.906], [6.449, 4.308, 17.923], [3.306, 5.999, 23.712], [5.402, 7.613, 19.642], [7.123, 9.5, 22.184], [1.592, 2.549, 20.021], [9.368, 7.287, 18.117], [5.744, 8.229, 14.45], [6.858, 2.525, 20.041], [4.453, 7.743, 23.275], [1.868, 5.993, 22.188], [8.557, 9.499, 23.712], [10.437, 7.648, 16.151], [0.494, 6.001, 23.66], [7.12, 2.5, 22.191], [1.613, 9.496, 20.008], [9.588, 9.468, 19.668], [6.845, 9.545, 19.979], [1.896, 8.124, 15.118], [1.421, 5.988, 19.821], [1.438, 0.846, 17.936], [9.444, 9.43, 15.968], [9.27, 0.871, 18.013], [8.556, 2.498, 23.719], [5.744, 5.997, 23.652], [0.496, 2.496, 23.663], [2.984, 4.245, 21.903], [5.216, 0.889, 16.254], [5.229, 6.471, 15.293], [8.085, 8.938, 15.277], [1.726, 0.224, 14.982], [8.964, 5.659, 14.111], [6.225, 2.338, 14.973], [4.143, 4.768, 16.356], [6.936, 6.222, 13.408], [10.455, 7.156, 14.012], [7.548, 9.091, 13.695], [9.575, 2.472, 19.844], [6.622, 7.503, 17.998], [0.039, 1.105, 16.084], [1.151, 8.334, 17.713], [3.673, 9.539, 16.465], [6.607, 9.434, 15.902], [3.946, 9.338, 11.923], [6.408, 5.705, 14.722], [7.965, 9.468, 18.094], [1.345, 7.639, 13.773], [5.774, 6.346, 12.348], [6.627, 0.958, 17.95], [4.276, 5.982, 20.259], [8.959, 2.366, 12.661], [3.12, 6.03, 19.163], [8.499, 2.563, 16.316], [4.055, 9.489, 14.104]]}, "notes_on_the_results": {"known_limit": "Where our DFT code holds a lanthanide's 4f shell in the core, it uses pslibrary's PAW files with an added f projector. That projector was set by agreement with VASP, so a repeat in VASP isn't wholly independent. "}, "run_times": ["melt and quench of 2 cells with the learned potential PET-MAD, 64 runs (171 atoms): 2,297 to 5,352 s each on 4 vCPUs (AMD EPYC, Intel Xeon).", "r²SCAN relaxation in our DFT code, 128 runs (171 atoms): 134 to 730 s each on 16 vCPUs (AMD EPYC, Intel Xeon).", "HSE06 single point in our DFT code, 4 runs (171 atoms): 404 to 484 s each on 16 vCPUs (AMD EPYC)."]}